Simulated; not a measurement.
{"series": "added F (4/3 for each (1×1) cell), on bare (110) faces of the class: compound semiconductor", "what_changes": "the material, and with it the slab's cell and thickness", "about": "These values are gathered from the members' own records, and the series may have further members that aren't given here. A pair of members is compared in the methods that have both. The methods disagree on it if two put it in opposite orders, each by more than any stated margin, and it's otherwise too close to tell if one is within that margin. Signs are counted likewise. A percentage is null where the mean size is within the margin. Agreement between methods doesn't show that they're right.", "quantities": [{"quantity": "the mean energy of 1/2 F₂(g) → F(surface), in eV", "methods_and_checks": ["r²SCAN+rVV10, on the lowest structures that a search on learned potentials and DFT's relaxations found. A mean or a change counts from the starting surface. RPBE, rev-vdW-DF2 and HSE06 are single points on the r²SCAN+rVV10 structures and lattice, and of those only rev-vdW-DF2 has dispersion. The cell keeps the untreated lattice, so a modified layer can be strained. Energies have no zero-point, thermal or spin–orbit terms, and none is a barrier. Against measurements, r²SCAN+rVV10 overbound atoms on metals by a mean 12% of their bonds (28% for halogens), where RPBE erred by 5%, and its shifts of levels were off by 38%. Both missed our marks. No binding energy was checked on a semiconductor."], "members": [{"member": "bare GaAs(110), at 5.9 per nm²", "note": "Back bonds broken in the cell: 8. Added atoms that lie beneath a neighbour: 0. Atoms other than H, N, O, S and halogens that lie over 1.2 Å from the starting places that they best match: 2 As (up to 2.9 Å) and 2 Ga (up to 3.4 Å; 2 lifted by over 1.5 Å, and at most 1.7). New bonds among the surface's own atoms: 4 As–As and 2 As–Ga.", "r²SCAN+rVV10": -3.61, "RPBE": -3.21, "rev-vdW-DF2": -3.41, "HSE06": -3.46}, {"member": "bare InP(110), at 5.4 per nm²", "note": "Back bonds broken in the cell: 3. Added atoms that lie beneath a neighbour: 4. Atoms other than H, N, O, S and halogens that lie over 1.2 Å from the starting places that they best match: 1 P (up to 2.7 Å; 1 lifted by over 1.5 Å, and at most 1.9).", "r²SCAN+rVV10": -3.55, "RPBE": -3.01, "rev-vdW-DF2": -3.29, "HSE06": -3.37}], "agreement": {"margin": 0.03, "all methods": {"on_each_member's_sign": {"agree": 2, "disagree": 0}, "on_each_pair's_order": {"agree": 1, "disagree": 0}}, "RPBE against r²SCAN+rVV10": {"on_each_member's_sign": {"agree": 2, "disagree": 0}, "on_each_pair's_order": {"agree": 1, "disagree": 0}, "mean_difference": 0.47, "mean_absolute_difference_as_percent_of_the_mean_size": 13.1, "mean_absolute_difference_in_changes_between_members_as_percent_of_their_mean_size": 233.3}, "rev-vdW-DF2 against r²SCAN+rVV10": {"on_each_member's_sign": {"agree": 2, "disagree": 0}, "on_each_pair's_order": {"agree": 1, "disagree": 0}, "mean_difference": 0.23, "mean_absolute_difference_as_percent_of_the_mean_size": 6.4, "mean_absolute_difference_in_changes_between_members_as_percent_of_their_mean_size": 100.0}, "HSE06 against r²SCAN+rVV10": {"on_each_member's_sign": {"agree": 2, "disagree": 0}, "on_each_pair's_order": {"agree": 1, "disagree": 0}, "mean_difference": 0.165, "mean_absolute_difference_as_percent_of_the_mean_size": 4.6, "mean_absolute_difference_in_changes_between_members_as_percent_of_their_mean_size": 50.0}}}, {"quantity": "the rise of the vacuum level over the slab's inside, in eV", "methods_and_checks": ["r²SCAN+rVV10, on the lowest structures that a search on learned potentials and DFT's relaxations found. A mean or a change counts from the starting surface. RPBE, rev-vdW-DF2 and HSE06 are single points on the r²SCAN+rVV10 structures and lattice, and of those only rev-vdW-DF2 has dispersion. The cell keeps the untreated lattice, so a modified layer can be strained. Energies have no zero-point, thermal or spin–orbit terms, and none is a barrier. Against measurements, r²SCAN+rVV10 overbound atoms on metals by a mean 12% of their bonds (28% for halogens), where RPBE erred by 5%, and its shifts of levels were off by 38%. Both missed our marks. No binding energy was checked on a semiconductor. A rebuilt layer's shift of levels depends on the structure that its search ended in, which all the methods share. In 76 such layers a second search moved it by a mean 22% (0.24 eV) in r²SCAN+rVV10, and by up to 2 eV, with a change of sign. It moved 78 plain overlayers' shifts by a mean 4%, and seven of those by 0.05 to 0.5 eV."], "members": [{"member": "bare GaAs(110), at 5.9 per nm²", "r²SCAN+rVV10": 1.62, "RPBE": 1.6, "rev-vdW-DF2": 1.61, "HSE06": 1.71}, {"member": "bare InP(110), at 5.4 per nm²", "r²SCAN+rVV10": 0.47, "RPBE": 0.48, "rev-vdW-DF2": 0.49, "HSE06": 0.49}], "agreement": {"margin": 0.03, "all methods": {"on_each_member's_sign": {"agree": 2, "disagree": 0}, "on_each_pair's_order": {"agree": 1, "disagree": 0}}, "RPBE against r²SCAN+rVV10": {"on_each_member's_sign": {"agree": 2, "disagree": 0}, "on_each_pair's_order": {"agree": 1, "disagree": 0}, "mean_difference": -0.005, "mean_absolute_difference_as_percent_of_the_mean_size": 1.4, "mean_absolute_difference_in_changes_between_members_as_percent_of_their_mean_size": 2.6}, "rev-vdW-DF2 against r²SCAN+rVV10": {"on_each_member's_sign": {"agree": 2, "disagree": 0}, "on_each_pair's_order": {"agree": 1, "disagree": 0}, "mean_difference": 0.005, "mean_absolute_difference_as_percent_of_the_mean_size": 1.4, "mean_absolute_difference_in_changes_between_members_as_percent_of_their_mean_size": 2.6}, "HSE06 against r²SCAN+rVV10": {"on_each_member's_sign": {"agree": 2, "disagree": 0}, "on_each_pair's_order": {"agree": 1, "disagree": 0}, "mean_difference": 0.055, "mean_absolute_difference_as_percent_of_the_mean_size": 5.3, "mean_absolute_difference_in_changes_between_members_as_percent_of_their_mean_size": 6.1}}}]}